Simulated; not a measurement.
{"formula": "SrCaO2", "space_group": "I4_1/amd", "property": "spin–orbit splittings at the band edges", "method": {"name": "r²SCAN with spin–orbit coupling", "program": "dft", "known_error": "In our tests on 11 semiconductors with no atom heavier than tellurium, r²SCAN's split-off energies were typically 5% under the measured ones (in Carrier and Wei, arXiv:cond-mat/0403409), while its gaps are usually too narrow, and its spin splittings have had only one test against measurement (Sakano et al., arXiv:1205.3005)."}, "notes": ["The bands, and so the gap, were made self-consistent with spin–orbit coupling, with no atom moved.", "The crystal has an inversion, which with time reversal keeps every level twofold, so no band's spins are split.", "The remaining notes are on the crystal's structure and ground state.", "The gap in r²SCAN is typically 20 to 30% too narrow, by our tests."], "caution": "The crystal's structure or ground state is in some doubt; see the notes after the results.", "structure": {"origin_choice": 2, "cell": {"a": 5, "c": 9.926}, "sites": [["Sr", "4a", 0, 0.75, 0.125], ["Ca", "4b", 0, 0.25, 0.375], ["O", "8e", 0, 0.25, 0.1351]], "relaxed_in": "r²SCAN", "starting_structure": "a calculated one from the Alexandria database"}, "values": {"r²SCAN_gap_without_the_coupling_eV": 3.96, "r²SCAN_gap_with_the_coupling_eV": 3.94, "valence_top_at": "Γ", "conduction_bottom_at": "Γ", "valence_spin_splitting_meV": 0, "valence_spin_splitting_coefficient_α_eV_Å": 0, "conduction_spin_splitting_meV": 0, "conduction_spin_splitting_coefficient_α_eV_Å": 0}, "ground_state": {"method": "r²SCAN", "program": "dft", "energy_above_hull_meV_per_atom": 35, "magnetic_order": "none"}, "notes_on_the_results": {"notes": ["Without the coupling, neither edge is a threefold level that lies clear of the other bands, so no split-off energy is given.", "The remaining notes are on the crystal's structure and ground state.", "Another structure of this formula, one from Alexandria in space group R-3m, lies 6 meV per atom below the crystal."]}, "run_times": {"this_property": ["r²SCAN+SOC single point with band energies (8 atoms, 75 k-points, with a search for the band edges over many further k-points): 9 s on 16 vCPUs (AMD EPYC)."]}}